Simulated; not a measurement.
{"formula": "Hf4VSn3", "space_group": "I4/mcm", "property": "magnetic ground state among collinear orders", "method": {"name": "r²SCAN", "program": "dft", "known_error": "On metals of V to Ni other than oxides and halides in our tests, it told rightly whether a magnet has a net moment or is an antiferromagnet in 82 of 96, made strong magnets' net moments 14% too large on average, and gave moments to 13 of 22 that have no magnetic order. Its competing phases and elements may have used any of our builds. Put on one zero, their energies agreed within 0.13 meV per atom in nine of ten, but about one magnetic run in fifty ended in another state."}, "notes": ["The moments are spins alone, and a site's is that within a sphere whose radius is about 0.4 of its atom's shortest bond.", "The values with spin–orbit coupling rest on a further run, with no atom moved and the spins started along c. All the others leave it out.", "Plain r²SCAN's moments in the antiferromagnetic metals that we tested were about right where the measured ones are large, but 1 to 2 μB too high where those are about 2 μB or less. Plain r²SCAN also gives moments, small or large, to many metals that have no magnetic order."], "caution": "Some of these results are doubtful; see the notes after them.", "structure": {"cell": {"a": 10.99, "c": 5.514}, "sites": [["Hf", "16k", 0.0803, 0.2237, 0], ["V", "4b", 0, 0.5, 0.25], ["Sn", "4a", 0, 0, 0.25], ["Sn", "8h", 0.1575, 0.6575, 0]], "relaxed_in": "r²SCAN", "starting_structure": "a calculated one from the Alexandria database"}, "values": {"magnetic_order": "antiferromagnetic", "kind_of_order_is_decided_in_this_method": true, "net_moment_μB_per_formula_unit": 0.0, "site_moments_μB": {"V": [1.92, -1.92]}, "with_spin_orbit": {"sizes_of_spin_moments_μB": {"V": 1.91}}, "without_it_on_the_same_k_points": {"sizes_of_spin_moments_μB": {"V": 1.9}}, "list_of_orders": [{"order": "the ground state's order (spins opposed in all of the V–V pairs at 2.76 Å and all at 7.77 Å)", "energy_meV_per_magnetic_atom": -121}, {"order": "spins opposed in all of the V–V pairs at 2.76 Å and half at 7.77 Å", "energy_meV_per_magnetic_atom": -121}, {"order": "spins opposed in all of the V–V pairs at 2.76 Å and none at 7.77 Å", "energy_meV_per_magnetic_atom": -120}, {"order": "spins opposed in half of the V–V pairs at 2.76 Å and half at 7.77 Å", "energy_meV_per_magnetic_atom": -34}, {"order": "parallel spins", "energy_meV_per_magnetic_atom": 0}]}, "ground_state": {"method": "r²SCAN", "program": "dft", "energy_above_hull_meV_per_atom": 56}, "notes_on_the_results": {"notes": ["By their coarse meshes of k-points, the list's energies can be several meV off.", "Spins are opposed in all of the V–V pairs at 2.76 Å. The spins form alternating (101) layers, 2.5 Å apart.", "This is the lowest state found from eight collinear starts. The list's distances and energies, per V, are from rougher runs with fewer k-points, on the structure relaxed from parallel spins. With the two compared states relaxed and with the full k-points, this state lies 120 meV per V below parallel spins. The list leaves out further states, from −1.5 up."]}}